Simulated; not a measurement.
{"formula": "Rb3BAs2", "space_group": "C2/c", "property": "vacancy", "of": {"defect": "B vacancy", "charge": 0}, "method": {"name": "r²SCAN+rVV10 supercell, relaxed in a fixed cell", "program": "our DFT code", "known_error": "In 25 pure metals the vacancy's energy was 0.3 eV from the measured one on average and up to 1.1 eV off, and five vacancies other than O's in compounds with a gap were 0.2 to 1.1 eV too low; no alloy or metallic compound was checked, and of magnetic compounds only two oxides, whose O vacancies were 0.3 and 0.9 eV too high."}, "notes": ["It is in a supercell of 60 atoms that repeats every 13.1 Å.", "In the compound the chemical potential of B is at most its element's, and wherever it is lower, the vacancy costs less by as much.", "Only the neutral defect was calculated, though in a crystal with a gap a charged one may cost less.", "The remaining notes are on the crystal's structure and ground state.", "The gap in r²SCAN+rVV10 is typically 20 to 30% too narrow, by our tests."], "values": {"formation_energy_with_its_atom_put_in_its_element_eV": 0.68, "the_same_with_no_atom_moved_eV": 2.44, "element_as": "α-rhombohedral B (space group R-3m)", "change_of_net_moment_muB": 1.0}, "structure": {"cell": {"a": 9.693, "b": 9.356, "c": 9.621, "beta": 111.25}, "sites": [["Rb", "4e", 0, 0.1502, 0.25], ["Rb", "8f", 0.2058, 0.447, 0.9833], ["B", "4e", 0, 0.7833, 0.25], ["As", "8f", 0.126, 0.2201, 0.6421]], "relaxed_in": "r²SCAN+rVV10", "starting_structure": "a calculated one from the Materials Project"}, "ground_state": {"method": "r²SCAN+rVV10", "program": "our DFT code", "energy_above_hull_meV_per_atom": 0, "magnetic_order": "none"}, "repeats": [{"of": "a vacancy", "report": ["Vacancy of B, by VASP in r²SCAN+rVV10, with the atoms where our DFT code left them: 0.67 eV, against α-rhombohedral B (space group R-3m). It has a moment of 1.00 μB.", "It ran on the relaxation's k-points, where it gave 0.67 eV, and takes the first calculation's correction for finer ones. Its own bands weren't checked for crowding by electrons or holes.", "The repeat keeps the first calculation's atoms and supercell, so it doesn't show whether a lower form was missed, or test the supercell's size."]}], "notes_on_the_results": {"notes": ["Relaxing moves the nearest atoms: 2 As by 0.65 Å inwards on average. The only distance that shortens by 0.4 Å or more, to under 3.6 Å, is As–As, from 3.73 to 2.43 Å.", "The crystal's gap in r²SCAN+rVV10 is 1.81 eV, and the vacancy leaves 2.0 electrons in it, about 0.7 eV above the valence band, and 1.0 empty states in it, about 1.1 eV above the valence band. Further filled levels lie up to about 0.2 eV above the valence band.", "A learned potential (PET-OMat) gave DFT its first guess, and found no other low minimum by pushing the atoms around this vacancy. From the undistorted crystal, DFT reached the same energy. A further starting structure for DFT had a new bond between two of the vacancy's anions. That gave no clearly lower form."]}, "run_times": {"this_property": ["The learned potential PET-OMat, relaxations of a supercell with a vacancy (59 atoms, 1 defect position): 34 s on 16 vCPUs (AMD EPYC).", "Our DFT code, r²SCAN+rVV10 relaxation in a fixed cell, 7 runs (4 k-points): from 17 s (60 atoms, 5 steps) to 92 s (59 atoms, spin-polarised, 4 steps) on 16 vCPUs, summing to 6.3 min.", "Our DFT code, r²SCAN+rVV10 single point, 8 runs (59 atoms, spin-polarised): from 19 s (4 k-points) to 2.0 min (8 k-points) on 16 vCPUs, summing to 7.9 min.", "Our DFT code, r²SCAN+rVV10 single point, 2 runs (12 atoms): 16 s (20 k-points) and 24 s (40 k-points) on 4 vCPUs (Intel Xeon).", "Together these used 4.0 vCPU-hours.", "Its runs, timed or not, include those on the perfect crystal, but not any shared ones behind its element's energy."]}}